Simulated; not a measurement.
{"formula": "Mg5Ag4Au", "space_group": "P4/mmm", "property": "Mössbauer parameters", "of": {"nucleus": "197Au"}, "method": {"name": "r²SCAN", "program": "dft", "known_error": "Those of linear gold(I) were 11 to 38% too small, and those of square-planar gold(III) up to 1.9 mm/s off, most of all where the measured one is near zero."}, "notes": ["Spin–orbit coupling is left out, which can move the gradients at and beside Au. In our tests it moved some heavy elements' by next to nothing, and Bi's in Bi₂Se₃ by over half.", "The line was fitted to shifts from −1.47 to +2.45 mm/s, so one outside that range may be further off."], "structure": {"cell": {"a": 3.305, "c": 16.387}, "sites": [["Mg", "1a", 0, 0, 0], ["Mg", "2g", 0, 0, 0.2015], ["Mg", "2g", 0, 0, 0.4038], ["Ag", "2h", 0.5, 0.5, 0.1008], ["Ag", "2h", 0.5, 0.5, 0.3015], ["Au", "1d", 0.5, 0.5, 0.5]], "relaxed_in": "r²SCAN", "starting_structure": "a calculated one from the Alexandria database"}, "values": {"sites": {"Au": {"isomer_shift_mm_per_s": null, "quadrupole_splitting_mm_per_s": -0.32, "Vzz_1e21_V_per_m2": -3.03, "asymmetry": 0, "Vzz_axis": "along c"}}}, "ground_state": {"method": "r²SCAN", "program": "dft", "energy_above_hull_meV_per_atom": 6, "magnetic_order": "none"}, "notes_on_the_results": {"notes": ["The parameters are for atoms at rest. Velocities are for the γ ray of 77.3 keV. The splitting has the sign of eQVzz, for the ground level's tabulated quadrupole moment Q of +547 mb (Stone, IAEA, INDC(NDS)-0833, 2021).", "At Au the isomer shift comes out as +4.40 mm/s.", "At Au, a coarser mesh of k-points changes the quadrupole splitting by 0.04 mm/s.", "By Löwdin's projections in the DFT code, Au's d orbitals hold 9.83 electrons, and dxy + dx²−y² − (dxz + dyz)/2 − dz² is 0.00, with z along the axis of Vzz. These counts move charge from anions to cations, so they compare only between sites with like neighbours, and to about 0.03 electron. A positive imbalance makes Vzz more positive, but uneven p orbitals, which aren't counted, often outweigh it.", "The isomer shift is against a source in Pt, from the density at the nucleus by a straight line that is fitted to the measured shifts of 12 sites. It misses those by nearly a fifth of their range, so the shift isn't given as a value."]}, "run_times": {"this_property": ["r²SCAN single point with electric field gradients (10 atoms, 2,352 k-points): 4.5 min on 4 vCPUs (Intel Xeon).", "r²SCAN single point with electric field gradients on a coarser k-mesh as a check (10 atoms, 1,024 k-points): 83 s on 4 vCPUs (Intel Xeon).", "r²SCAN single point (10 atoms, 484 k-points): 20 s on 4 vCPUs (AMD EPYC).", "Together these used 25 vCPU-minutes."]}}